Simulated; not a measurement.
{"formula": "MgCdO2", "space_group": "Cm", "property": "self-trapping of a carrier as a small polaron", "of": {"carrier": "electron"}, "method": {"name": "r²SCAN supercell at one k-point, searched from several distortions in PBEsol, with the carrier's self-interaction avoided by taking its energy from an orbital of the distorted, neutral cell and its forces from a run with a twentieth of it", "program": "VASP 6.6.1, with our DFT code for the permittivities", "known_error": "In 34 cases in oxides and halides, of which only three were free holes, it agreed with measurement on whether a carrier traps itself."}, "notes": ["A starting distortion around a single atom was calculated for Cd, and for no other element.", "Only a few of the crystal's bonds and sites were distorted, so a trap elsewhere isn't ruled out.", "The remaining notes are on the crystal's structure and ground state.", "The gap of an oxide of Zn, Cd, In or tetravalent Sn in r²SCAN is often half the real one."], "caution": "The crystal's structure or ground state is in some doubt; see the notes after the results.", "structure": {"cell": {"a": 11.229, "b": 3.363, "c": 5.952, "beta": 99.67}, "sites": [["Mg", "2a", 0, 0, 0], ["Mg", "2a", 0.2581, 0, 0.7583], ["Cd", "2a", 0.5074, 0, 0.5137], ["Cd", "2a", 0.7488, 0, 0.2342], ["O", "2a", 0.0811, 0, 0.7308], ["O", "2a", 0.3088, 0, 0.4593], ["O", "2a", 0.549, 0, 0.1668], ["O", "2a", 0.8222, 0, 0.9148]], "relaxed_in": "r²SCAN", "starting_structure": "a calculated one from the Alexandria database"}, "values": {"trapping_energy_eV": 0.0}, "ground_state": {"method": "r²SCAN", "program": "our DFT code", "energy_above_hull_meV_per_atom": 121, "magnetic_order": "none"}, "notes_on_the_results": {"notes": ["The supercell has 72 atoms, and its images lie 10.1 Å apart. In that cell, at one mean-value k-point, away from Γ, VASP relaxed three starting distortions with PBEsol, in which none bound the electron, and then the likeliest of them with r²SCAN. In r²SCAN, at that k-point, the undistorted cell's lowest empty orbital is 61% on O, 32% on Cd and 7% on Mg, counting only what lies within spheres about the atoms, which would miss much of it if it is s-like.", "No self-trapped electron was found. From the likeliest starting structure it spread too far to count as localised in both functionals, even when the forces that it exerts on the atoms were artificially increased. So the trapping energy is given as 0. A large polaron, wider than the cell, isn't ruled out.", "The remaining notes are on the crystal's structure and ground state.", "Another structure of this formula, one from OQMD in space group R-3m, lies 62 meV per atom below the crystal."]}, "run_times": {"this_property": ["Our DFT code, r²SCAN single point (8 atoms, 80 k-points): 5 s on 4 vCPUs (AMD EPYC).", "Our DFT code, r²SCAN DFPT Γ-point phonons, permittivity and Born charges with their ground state (8 atoms, 216 k-points, further k-points of its own for the field's response): 83 s on 16 vCPUs (AMD EPYC)."]}}